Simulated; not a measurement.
{"material": "amorphous SiO₂/largely crystalline HfO₂ with an oxide layer of 50% Ga and 50% Ti", "family": "dipole layers between amorphous silica and largely crystalline hafnia", "design": {"dopant": "Ga", "codopant": "Ti", "share": 50}, "added_cations_1e14_per_cm2": {"Ga": 3.63, "Ti": 3.63}, "method": "Learned potentials made this structure. NEP89 quenched the two films, and PET-MAD relaxed them, and then, with every mass set to 25 u, melted the middle of the stack at 5000 K, held it at 3200 K for 4.5 ps, cooled it to 1400 K in 9 ps and then to 100 K, and relaxed it. r²SCAN at 500 eV (PAW, Γ point, dipole correction) then relaxed it for up to 12 steps, towards 0.12 eV/Å. Atoms tagged 0 stayed where the potentials put them, and those tagged 2 moved as one body. The undoped stacks' and crystalline oxides' values were calculated beforehand in the DFT code, with the same PAW files. A threshold shift is the vacuum step of a blank, which is the same stack with a layer of HfO₂, less this stack's.", "check_against_measurements": "This method missed its check: for six elements, differences between mean shifts were 0.32 V off, where 0.25 was allowed and predicting no change gives 0.44. That supports a large change's direction, and not its size. The other quantities are unchecked. No measured shift was compared for Ga. Measured with Ti alone, in other stacks: about +0.25 V for 1 nm of its oxide (Maeng et al., Applied Physics Letters 96, 082905, 2010).", "limits": "There is no silicon channel, gate metal or fixed charge, and the layer was put at the interface by hand. The potentials have no explicit long-range electrostatics. PET-MAD's energies favour large dipoles more than r²SCAN's do, so it probably exaggerates differences between layers. The slab's free faces can set its gap. The melt's height is fixed by an assumed volume for each oxide, which the added thickness mostly repeats.", "note": "This is one small glass. Its step scatters from glass to glass by 0.6 to 1.2 V, depending on the layer, so only the mean of many is a prediction. A state's shares are as the DFT code divides it among the atoms, and another division would give other shares.", "zero_of_the_shifts": "The blank only adds HfO₂ to HfO₂, which should shift nothing, yet its vacuum step lies 0.26 ± 0.05 V from that of the stack with no layer, for an unknown cause. So the zero of these shifts is unsure by about that much, and those from the blank were mostly more negative than the measured ones.", "threshold_shift_of_all_cells_V": {"mean": 0.102, "standard_error": 0.063, "cells": 127, "mean_from_the_stack_with_no_layer": 0.364}, "r2SCAN": {"vacuum_step_hafnia_less_silica_eV": -1.64, "slab_gap_eV": 3.321, "highest_filled_state_shares": {"O": 0.95, "Si": 0.0, "Hf": 0.04, "Ga": 0.0, "Ti": 0.0}, "lowest_empty_state_shares": {"O": 0.23, "Si": 0.01, "Hf": 0.02, "Ga": 0.0, "Ti": 0.75}, "threshold_shift_V": -0.189, "largest_force_left_eV_per_angstrom": 0.097, "dopants": {"Ga": {"effective_coordination_number": 3.88, "oxygen_bond_angstrom": 1.837, "share_of_its_oxygens_on_Si": 0.77, "share_of_its_oxygens_on_Hf": 0.15}, "Ti": {"effective_coordination_number": 4.29, "oxygen_bond_angstrom": 1.864, "share_of_its_oxygens_on_Si": 0.4, "share_of_its_oxygens_on_Hf": 0.47}}, "Si_O_Si_bridges": 40, "oxygens_on_one_Si": 16, "O_O_bonds": 0}, "structure_from_the_learned_potentials": {"cell_angstrom": [10.5, 10.5, 29.0], "elements": "O O Si O O Si O O O O Si Si O Si O O Si Si Si O Si O O O Si Si O O O O Si Si O O O O Si O O O O O Si O Si Si O Si O O O O Si O O O O O O O O Si O Si Si Si O O Si O O O O O Hf O O O O O O Hf Hf Hf Hf O Hf Hf O O O O O O O Hf O Hf O O O O O O Hf O Hf Hf O O Hf O Hf O O O O O Hf Hf Hf O O Hf O O O Hf O O O Hf Hf O O Hf O O O O Hf Hf O O O O Ga O O Ti O Ti Ti O Ti O Ga Ga O O Ga O O O O O", "tags": "1001110011011110011100101001010001101000000101000011000101100111111101012112212121111221111122222121122112221122212211111111222211122122121122221111111111111111111111", "positions_angstrom": [[0.742, 5.71, 11.656], [4.109, 6.675, 7.524], [1.584, 4.051, 8.047], [10.16, 1.334, 13.842], [6.56, 7.268, 13.628], [1.412, 4.282, 11.261], [2.352, 7.379, 5.771], [8.678, 5.124, 7.664], [3.588, 1.943, 10.316], [8.293, 3.934, 9.669], [1.629, 8.667, 6.491], [9.988, 6.508, 12.308], [1.847, 2.848, 14.269], [1.436, 9.072, 9.631], [10.403, 7.138, 13.747], [1.655, 8.47, 8.117], [7.398, 9.168, 8.58], [2.23, 8.817, 12.604], [9.216, 9.176, 10.803], [6.746, 5.774, 11.293], [3.836, 0.393, 6.349], [2.869, 3.189, 7.579], [8.827, 9.534, 14.304], [0.127, 3.354, 7.883], [5.799, 6.594, 12.326], [7.943, 5.652, 6.3], [7.91, 9.407, 5.48], [0.967, 9.64, 13.236], [6.96, 10.434, 7.66], [10.362, 9.372, 9.704], [5.672, 6.67, 7.944], [6.789, 10.482, 6.039], [5.194, 10.15, 5.799], [2.224, 10.454, 9.679], [3.521, 9.787, 12.438], [5.534, 3.272, 6.705], [9.985, 10.284, 13.398], [0.074, 8.82, 6.003], [6.182, 8.06, 8.639], [6.534, 6.389, 6.612], [7.602, 4.289, 5.428], [2.514, 9.981, 6.097], [3.943, 3.288, 6.35], [1.83, 8.304, 11.055], [9.007, 8.393, 6.206], [4.954, 9.433, 11.713], [3.984, 0.674, 7.954], [2.973, 6.073, 6.518], [8.116, 2.613, 7.331], [3.692, 1.853, 5.595], [0.482, 3.158, 12.02], [1.622, 4.236, 9.676], [9.042, 3.619, 8.178], [3.614, 4.779, 5.695], [7.008, 1.477, 5.395], [5.068, 7.809, 11.535], [8.846, 6.849, 5.653], [2.933, 4.079, 11.9], [6.996, 4.002, 14.361], [8.65, 8.45, 7.804], [5.913, 5.393, 8.912], [3.711, 0.559, 9.542], [7.037, 1.445, 14.327], [0.375, 2.736, 13.597], [6.039, 2.655, 14.519], [6.813, 4.643, 10.089], [9.335, 7.658, 11.389], [6.026, 3.371, 10.643], [7.038, 2.917, 6.165], [7.804, 9.47, 10.089], [1.665, 5.462, 7.269], [4.847, 10.11, 10.231], [0.492, 5.981, 23.599], [9.623, 4.194, 18.183], [2.819, 4.273, 19.431], [8.132, 7.722, 21.59], [5.412, 0.727, 21.785], [0.215, 9.003, 16.083], [8.177, 2.47, 23.545], [6.709, 9.408, 19.379], [0.487, 2.481, 23.604], [5.572, 9.585, 17.69], [2.924, 7.657, 19.512], [0.206, 6.047, 18.391], [5.395, 5.963, 18.103], [0.485, 9.484, 23.605], [6.884, 4.222, 23.172], [7.943, 7.702, 19.38], [9.292, 0.721, 17.922], [2.636, 7.681, 13.678], [1.275, 0.354, 18.504], [6.721, 4.311, 17.766], [8.132, 4.22, 21.587], [8.176, 9.467, 23.55], [5.411, 4.227, 21.782], [1.634, 7.732, 23.176], [0.162, 0.729, 21.788], [2.948, 0.852, 19.465], [2.882, 7.738, 21.589], [4.152, 2.51, 19.853], [5.255, 2.667, 15.908], [8.132, 0.719, 21.592], [5.411, 7.73, 21.784], [1.645, 2.612, 19.533], [5.467, 2.566, 17.931], [0.16, 7.732, 21.789], [4.296, 2.477, 22.071], [6.883, 7.722, 23.175], [6.818, 2.508, 19.546], [6.673, 0.804, 17.7], [1.632, 0.732, 23.179], [8.181, 5.966, 23.545], [9.547, 2.476, 22.074], [9.268, 2.384, 19.96], [5.735, 2.475, 23.599], [2.928, 9.483, 23.55], [0.312, 6.027, 16.205], [0.789, 2.655, 16.535], [7.978, 4.231, 19.408], [10.426, 9.454, 18.018], [0.079, 2.273, 18.336], [9.317, 7.619, 17.835], [6.741, 7.566, 17.487], [7.875, 0.739, 19.404], [2.883, 4.23, 21.586], [2.933, 5.982, 23.54], [2.93, 2.485, 23.548], [9.549, 5.976, 22.073], [4.278, 7.843, 18.035], [9.301, 6.051, 19.932], [4.157, 5.977, 19.873], [9.545, 9.479, 22.076], [6.881, 0.722, 23.176], [4.193, 0.645, 17.893], [5.739, 5.975, 23.596], [4.3, 5.978, 22.068], [6.79, 6.026, 19.605], [0.161, 4.226, 21.788], [8.271, 6.482, 15.422], [3.697, 9.51, 19.993], [1.637, 4.229, 23.174], [4.295, 9.479, 22.075], [5.734, 9.475, 23.603], [2.882, 0.736, 21.593], [4.213, 4.269, 17.956], [9.33, 10.316, 11.921], [3.749, 6.521, 14.442], [4.812, 2.794, 13.322], [10.091, 3.898, 14.525], [1.236, 4.268, 15.942], [1.716, 4.717, 17.677], [9.985, 7.507, 15.473], [8.502, 4.919, 14.36], [5.042, 6.51, 15.815], [6.572, 7.43, 15.486], [4.678, 5.657, 13.072], [7.055, 10.168, 14.125], [4.483, 3.007, 11.385], [9.282, 9.416, 19.851], [1.62, 5.915, 19.835], [3.324, 3.822, 13.732], [1.276, 7.995, 18.487], [8.841, 5.406, 12.692], [6.163, 9.981, 12.58], [2.812, 5.022, 15.018], [6.192, 9.274, 15.622]]}, "structure_after_r2SCAN": {"cell_angstrom": [10.5, 10.5, 29.0], "elements": "O O Si O O Si O O O O Si Si O Si O O Si Si Si O Si O O O Si Si O O O O Si Si O O O O Si O O O O O Si O Si Si O Si O O O O Si O O O O O O O O Si O Si Si Si O O Si O O O O O Hf O O O O O O Hf Hf Hf Hf O Hf Hf O O O O O O O Hf O Hf O O O O O O Hf O Hf Hf O O Hf O Hf O O O O O Hf Hf Hf O O Hf O O O Hf O O O Hf Hf O O Hf O O O O Hf Hf O O O O Ga O O Ti O Ti Ti O Ti O Ga Ga O O Ga O O O O O", "tags": "1001110011011110011100101001010001101000000101000011000101100111111101012112212121111221111122222121122112221122212211111111222211122122121122221111111111111111111111", "positions_angstrom": [[0.916, 5.795, 11.596], [4.109, 6.675, 7.524], [1.584, 4.051, 8.047], [10.386, 1.409, 13.778], [6.795, 7.349, 13.485], [1.563, 4.359, 11.216], [2.352, 7.379, 5.771], [8.678, 5.124, 7.664], [3.629, 1.973, 10.289], [8.369, 3.946, 9.67], [1.629, 8.667, 6.491], [10.145, 6.592, 12.201], [2.075, 3.003, 14.115], [1.491, 9.1, 9.617], [10.55, 7.246, 13.624], [1.655, 8.47, 8.117], [7.398, 9.168, 8.58], [2.365, 8.862, 12.529], [9.283, 9.255, 10.766], [6.89, 5.809, 11.216], [3.836, 0.393, 6.349], [2.869, 3.189, 7.579], [9.007, 9.634, 14.293], [0.127, 3.354, 7.883], [5.973, 6.664, 12.233], [7.943, 5.652, 6.3], [7.91, 9.407, 5.48], [1.106, 9.715, 13.113], [6.96, 10.434, 7.66], [10.438, 9.498, 9.69], [5.672, 6.67, 7.944], [6.789, 10.482, 6.039], [5.194, 10.15, 5.799], [2.31, 10.455, 9.705], [3.653, 9.829, 12.352], [5.534, 3.272, 6.705], [10.145, 10.366, 13.34], [0.074, 8.82, 6.003], [6.182, 8.06, 8.639], [6.534, 6.389, 6.612], [7.602, 4.289, 5.428], [2.514, 9.981, 6.097], [3.943, 3.288, 6.35], [1.92, 8.304, 11.013], [9.007, 8.393, 6.206], [5.096, 9.493, 11.65], [3.984, 0.674, 7.954], [2.973, 6.073, 6.518], [8.116, 2.613, 7.331], [3.692, 1.853, 5.595], [0.636, 3.222, 11.94], [1.69, 4.272, 9.64], [9.042, 3.619, 8.178], [3.614, 4.779, 5.695], [7.008, 1.477, 5.395], [5.224, 7.874, 11.461], [8.846, 6.849, 5.653], [3.104, 4.192, 11.798], [7.181, 4.131, 14.184], [8.65, 8.45, 7.804], [5.913, 5.393, 8.912], [3.777, 0.58, 9.538], [7.281, 1.575, 14.133], [0.582, 2.817, 13.516], [6.261, 2.765, 14.335], [6.888, 4.659, 10.042], [9.453, 7.72, 11.288], [6.14, 3.367, 10.588], [7.038, 2.917, 6.165], [7.853, 9.493, 10.072], [1.665, 5.462, 7.269], [4.976, 10.182, 10.178], [0.834, 6.128, 23.368], [9.956, 4.333, 17.967], [3.153, 4.415, 19.208], [8.474, 7.87, 21.359], [5.754, 0.874, 21.554], [0.555, 9.128, 15.87], [8.519, 2.618, 23.314], [7.039, 9.543, 19.193], [0.829, 2.628, 23.373], [5.841, 9.718, 17.534], [3.255, 7.801, 19.287], [0.55, 6.194, 18.196], [5.73, 6.084, 17.897], [0.827, 9.631, 23.374], [7.227, 4.369, 22.941], [8.271, 7.845, 19.152], [9.615, 0.856, 17.695], [2.787, 7.763, 13.639], [1.595, 0.495, 18.31], [7.056, 4.446, 17.541], [8.475, 4.367, 21.356], [8.519, 9.615, 23.32], [5.754, 4.374, 21.551], [1.976, 7.88, 22.945], [0.504, 0.876, 21.557], [3.278, 0.996, 19.242], [3.224, 7.885, 21.358], [4.498, 2.644, 19.628], [5.504, 2.778, 15.738], [8.474, 0.866, 21.361], [5.754, 7.877, 21.553], [1.994, 2.747, 19.326], [5.79, 2.689, 17.74], [0.502, 7.879, 21.558], [4.639, 2.625, 21.84], [7.225, 7.87, 22.944], [7.167, 2.647, 19.325], [6.984, 0.92, 17.505], [1.974, 0.879, 22.948], [8.524, 6.114, 23.314], [9.89, 2.624, 21.843], [9.606, 2.525, 19.743], [6.078, 2.622, 23.368], [3.27, 9.63, 23.319], [0.602, 6.153, 16.03], [1.099, 2.746, 16.348], [8.316, 4.37, 19.175], [10.761, 9.6, 17.784], [0.418, 2.388, 18.149], [9.639, 7.764, 17.577], [7.062, 7.719, 17.313], [8.207, 0.864, 19.175], [3.225, 4.377, 21.355], [3.275, 6.129, 23.309], [3.272, 2.632, 23.317], [9.892, 6.123, 21.842], [4.577, 7.967, 17.798], [9.646, 6.211, 19.704], [4.498, 6.128, 19.649], [9.888, 9.626, 21.846], [7.223, 0.869, 22.946], [4.497, 0.803, 17.668], [6.081, 6.123, 23.365], [4.642, 6.126, 21.837], [7.136, 6.158, 19.394], [0.504, 4.374, 21.557], [8.51, 6.569, 15.295], [4.078, 9.654, 19.744], [1.979, 4.377, 22.943], [4.637, 9.626, 21.844], [6.077, 9.622, 23.372], [3.225, 0.883, 21.362], [4.547, 4.411, 17.746], [9.383, 10.376, 11.909], [3.968, 6.653, 14.373], [5.0, 2.871, 13.195], [10.296, 3.99, 14.426], [1.483, 4.38, 15.775], [2.022, 4.836, 17.496], [10.23, 7.632, 15.372], [8.708, 5.014, 14.245], [5.339, 6.614, 15.673], [6.847, 7.563, 15.328], [4.853, 5.747, 13.008], [7.249, 10.293, 14.008], [4.587, 3.034, 11.285], [9.619, 9.548, 19.618], [1.968, 6.062, 19.63], [3.575, 3.974, 13.615], [1.592, 8.139, 18.292], [9.021, 5.467, 12.569], [6.296, 10.056, 12.514], [3.064, 5.136, 14.932], [6.387, 9.399, 15.482]]}, "run_times": ["melt and quench of 2 cells with the learned potential PET-MAD, 64 runs (166 atoms): 3,446 to 5,649 s each on 4 vCPUs (AMD EPYC).", "r²SCAN relaxation, 128 runs (166 atoms): 92 to 744 s each on 16 vCPUs (AMD EPYC, Intel Xeon).", "HSE06 single point, 4 runs (166 atoms): 446 to 1,304 s each on 16 vCPUs (AMD EPYC, Intel Xeon)."]}